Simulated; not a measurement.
{"material": "Fm-3m HoAs(100) on P6₃/mmc Ti₂InN(10-11)", "family": "joints between two conductors", "design": {"substrate": "Ti2InN", "film": "HoAs", "fit": 1}, "method": "One abrupt interface between two stoichiometric slabs in vacuum, at 0 K, with the film strained to the substrate. Indices are on the axes of each space group's standard setting. Each crystal was relaxed beforehand in r²SCAN+rVV10 in VASP. The learned potential PET-MAD ranked its faces and endings, and with D3 chose the arrangement, and but for magnetic metals and some other magnets set the film's thinning and inner displacements and each slab's far face, which DFT holds as they are. r²SCAN+rVV10 in our DFT code (PAW, 480 eV, dipole correction) relaxed up to 6 Å on each side of the interface, and the same atoms of each slab alone, for up to three pairs of endings. The values are those of the pair with the highest work of separation less the cost of its two cuts, which is the potential's less what the bare slabs gain in DFT.", "check_against_measurements": {"summary": "The works were compared with published values for 30 pairs. The 6 pairs of solid elements, whose values rest on estimated surface energies, were 0.27 J/m² off (root mean square), but the 24 of a metal on a carbide, nitride or boride, mostly measured as liquid drops and then raised by 28% (the median by which the solid metals' calculated surface energies exceed their liquids' measured surface tensions), were 1.3 J/m² too high on average, and their differences hardly beat predicting none (1.15 against 1.26 J/m²). The work functions of 41 faces, nearly all of elements, were 0.31 eV off, and 0.11 eV too low on average. Works between other compounds, and the distance, are unchecked. About a fifth of the library was added after this comparison: most of its magnets, ordered alloys and semimetals, every crystal of over 24 atoms, and those with Pr, Nd or a noble gas.", "properties": {"work of separation": {"bar": "missed, with an error in a change of 1.18 J/m², against a bar of 0.45 and 1.44 for predicting no change", "least_change_taken_as_resolved": "1.45 J/m²"}, "contact potential": {"bar": "missed, with an error in a change of 0.41 eV, against a bar of 0.30 and 0.82 for predicting no change", "least_change_taken_as_resolved": "0.45 eV"}}}, "known_limit": "Where our DFT code holds a lanthanide's 4f shell in the core, it uses pslibrary's PAW files with an added f projector. That projector was set by agreement with VASP, so a repeat in VASP isn't wholly independent.", "warnings": ["The 4f electrons of Ho are held in the core, as for a trivalent atom, by pslibrary's PAW files with an added f projector that was set by agreement with VASP.", "Nothing tests how far the two crystals would react in time, or whether this interface could be grown. Other faces, endings or oxygen contents can give very different values."], "caution": "Some of these results are doubtful; see the notes after them.", "substrate": {"formula": "Ti2InN", "space_group": "P6_3/mmc", "lattice_lengths_A": [3.065, 3.065, 13.999], "face": "(10-11)", "cells_in_the_ending": 1, "outer_planes_before_relaxing": "In, Ti at 0.4 Å, TiN at 1.0 Å, Ti at 1.3 Å", "on_the_relaxed_bare_face": "each element's outermost atom lies at a depth of 0.0 Å for In, 0.7 Å for Ti and 1.1 Å for N", "bare_work_function_eV": 3.92}, "film": {"formula": "HoAs", "space_group": "Fm-3m", "lattice_lengths_A": [5.763, 5.763, 5.763], "face": "(100)", "cells_in_the_ending": 1, "outer_planes_before_relaxing": "HoAs, HoAs at 2.9 Å", "on_the_relaxed_bare_face": "each element's outermost atom lies at a depth of 0.0 Å for As and 0.2 Å for Ho", "note": "The lattice lengths are the unstrained crystal's, and the bare levels the strained film's.", "bare_work_function_eV": 4.03}, "fit": "8 cells of HoAs(100) on 3 of Ti₂InN(10-11), with [03-1] along [1-210], in 131.0 Å² and 184 atoms; the film is strained by +1.2% and −2.6% in the plane and +0.4% along its normal", "values": {"work_of_separation_J_per_m2": 1.22, "shortest_distance_across_A": 2.61, "contact_potential_eV": 0.11}, "standard_errors": {}, "definitions": {"work_of_separation_J_per_m2": "The energy to part the interface into two relaxed slabs, with the film still strained.", "shortest_distance_across_A": "The shortest distance between an atom of the substrate and one of the film.", "contact_potential_eV": "The film's work function less the substrate's, on the bare faces that join."}, "search": ["the learned potential PET-MAD, with D3's dispersion, relaxed 32 placings of 2 pairs of endings, and has a work of separation of 1.32 J/m² for this one", "Ti₂InN ends, before relaxing and in one cell of its face, in In, Ti at 0.4 Å, TiN at 1.0 Å, Ti at 1.3 Å", "HoAs ends, before relaxing and in one cell of its face, in HoAs, HoAs at 2.9 Å", "the potential has no spin, and was given Y in place of Ho"], "other_endings": ["in the same DFT with Ti₂InN ending in InN, Ti at 0.6 Å, TiN at 1.2 Å, Ti at 1.5 Å, which ranks 0.29 J/m² behind: contact potential −0.23 eV and work of separation 0.93 J/m², with a bare work function of 4.25 eV for Ti₂InN and Ho–N nearest across (its joined cell's furthest atom, of N, moved 0.46 Å)"], "bonding": "shortest distance across 2.61 Å (As–In, the film's atom first); contacts within 1.17 times their covalent radii and 0.7 Å of both atoms' shortest: As–In 1.5 per nm² at 2.61–2.85 Å, As–Ti 6.9 per nm² at 2.66–3.10 Å, Ho–In 3.1 per nm² at 2.93–3.55 Å, Ho–Ti 6.9 per nm² at 3.14–3.97 Å", "structure": {"cell_A": [[-9.195, 0.0, 0.0], [-1.532, -14.249, 0.0], [0.0, 0.0, 38.4]], "symbols": "N In Ti Ti N Ti Ti In N In Ti Ti N Ti Ti In N In Ti Ti N Ti Ti In N In Ti Ti N Ti Ti In N In Ti Ti N Ti Ti In N In Ti Ti N Ti Ti In N In Ti Ti N Ti Ti In N In Ti Ti N Ti Ti In N In Ti Ti N Ti Ti In N In Ti Ti N Ti Ti In N In Ti Ti N Ti Ti In N In Ti Ti N Ti Ti In N In Ti Ti N Ti Ti In N In Ti Ti N Ti Ti In N In Ti Ti N Ti Ti In Ho As Ho As Ho As Ho As Ho As Ho As Ho As Ho As Ho As Ho As Ho As Ho As Ho As Ho As Ho As Ho As Ho As Ho As Ho As Ho As Ho As Ho As Ho As Ho As Ho As Ho As Ho As Ho As Ho As Ho As Ho As Ho As", "substrate_atoms": 120, "positions_from_the_learned_potential_A": [[-7.66, -9.4, 7.67], [-6.12, -5.7, 7.44], [-7.65, -3.24, 8.23], [-6.13, -10.2, 8.42], [-6.13, -2.0, 8.67], [-7.66, -7.92, 8.88], [-7.66, -0.82, 9.4], [-7.66, -12.56, 9.47], [-6.13, -8.84, 9.98], [-7.66, -5.3, 10.17], [-6.13, -2.77, 10.7], [-7.66, -9.77, 11.09], [-7.66, -1.48, 11.33], [-6.13, -7.44, 11.53], [-6.13, -0.23, 11.97], [-6.13, -11.99, 12.22], [-7.66, -8.36, 12.6], [-6.13, -4.76, 12.81], [-7.66, -2.26, 13.24], [-6.13, -9.3, 13.67], [-6.13, -0.99, 13.9], [-7.66, -6.93, 14.12], [-6.14, -13.97, 14.52], [-7.67, -11.48, 14.85], [-6.12, -7.83, 15.18], [-7.66, -4.24, 15.57], [-6.14, -1.76, 15.83], [-7.65, -8.76, 16.24], [-7.68, -0.51, 16.47], [-6.12, -6.41, 16.77], [-7.69, -13.47, 17.06], [-6.18, -11.01, 17.4], [-7.68, -7.36, 17.8], [-6.11, -3.65, 18.42], [-7.67, -1.18, 18.44], [-6.12, -8.32, 18.67], [-7.67, -14.19, 19.04], [-7.55, -6.04, 19.38], [-6.12, -13.05, 19.61], [-7.67, -10.55, 20.02], [-4.6, -9.4, 7.67], [-3.06, -5.7, 7.44], [-4.59, -3.24, 8.23], [-3.06, -10.2, 8.42], [-3.06, -2.0, 8.67], [-4.6, -7.92, 8.88], [-4.59, -0.82, 9.4], [-4.59, -12.56, 9.47], [-3.07, -8.84, 9.98], [-4.59, -5.3, 10.17], [-3.06, -2.77, 10.7], [-4.6, -9.77, 11.09], [-4.6, -1.48, 11.33], [-3.07, -7.44, 11.53], [-3.06, -0.23, 11.97], [-3.06, -11.99, 12.22], [-4.6, -8.36, 12.6], [-3.06, -4.76, 12.81], [-4.6, -2.26, 13.24], [-3.06, -9.3, 13.67], [-3.06, -0.99, 13.9], [-4.6, -6.93, 14.12], [-3.06, -13.97, 14.53], [-4.61, -11.47, 14.84], [-3.05, -7.84, 15.21], [-4.58, -4.23, 15.59], [-3.06, -1.75, 15.81], [-4.59, -8.76, 16.27], [-4.6, -0.49, 16.43], [-3.05, -6.45, 16.82], [-4.61, -13.44, 17.04], [-3.11, -10.98, 17.37], [-4.55, -7.36, 17.82], [-3.06, -3.66, 18.44], [-4.61, -1.17, 18.35], [-3.09, -8.16, 19.11], [-4.61, -14.21, 18.94], [-4.64, -5.95, 19.37], [-3.14, -13.04, 19.68], [-4.67, -10.45, 19.82], [-1.53, -9.4, 7.67], [-9.19, -5.7, 7.44], [-1.52, -3.24, 8.23], [-9.19, -10.2, 8.42], [-9.19, -2.0, 8.67], [-1.53, -7.92, 8.88], [-1.53, -0.82, 9.4], [-1.53, -12.56, 9.47], [-9.2, -8.84, 9.98], [-1.53, -5.3, 10.17], [-9.19, -2.77, 10.7], [-1.53, -9.77, 11.09], [-1.53, -1.48, 11.33], [-9.2, -7.44, 11.53], [-9.19, -0.23, 11.97], [-9.19, -11.99, 12.22], [-1.53, -8.36, 12.6], [-9.19, -4.76, 12.81], [-1.53, -2.26, 13.24], [-9.19, -9.3, 13.67], [-9.19, -0.99, 13.9], [-1.53, -6.93, 14.12], [-9.2, -13.98, 14.53], [-1.53, -11.48, 14.88], [-9.21, -7.84, 15.21], [-1.53, -4.24, 15.58], [-9.19, -1.76, 15.83], [-1.54, -8.75, 16.33], [-1.53, -0.48, 16.45], [-9.19, -6.44, 16.79], [-1.53, -13.46, 17.11], [-9.15, -10.96, 17.41], [-1.53, -7.37, 17.89], [-9.13, -3.7, 18.39], [-1.55, -1.17, 18.36], [-9.16, -8.27, 18.96], [-0.06, -0.02, 19.1], [-1.43, -5.9, 19.36], [-9.26, -13.03, 19.59], [-1.62, -10.54, 19.74], [-7.3, -1.71, 30.81], [-7.97, -13.29, 30.96], [-7.97, -13.29, 28.01], [-7.3, -1.71, 27.98], [-7.29, -1.73, 25.03], [-7.96, -13.3, 25.17], [-7.89, -13.28, 22.41], [-7.27, -1.67, 22.01], [-1.74, -3.49, 30.81], [-0.88, -0.82, 30.96], [-0.88, -0.82, 28.01], [-1.74, -3.5, 27.98], [-1.75, -3.5, 25.0], [-0.87, -0.83, 25.04], [-0.79, -0.87, 22.17], [-1.78, -3.52, 21.99], [-5.38, -5.27, 30.81], [-4.52, -2.6, 30.96], [-4.52, -2.61, 28.01], [-5.38, -5.28, 27.98], [-5.41, -5.29, 25.0], [-4.52, -2.62, 24.96], [-4.53, -2.62, 22.02], [-5.51, -5.28, 21.8], [-9.02, -7.06, 30.81], [-8.16, -4.38, 30.96], [-8.16, -4.39, 28.01], [-9.02, -7.06, 27.98], [-9.02, -7.04, 25.14], [-8.17, -4.4, 24.99], [-8.25, -4.28, 22.11], [-9.1, -6.97, 21.32], [-3.47, -8.84, 30.81], [-2.6, -6.17, 30.96], [-2.6, -6.17, 28.01], [-3.47, -8.84, 27.98], [-3.49, -8.8, 25.07], [-2.61, -6.16, 25.06], [-2.72, -6.19, 22.19], [-3.39, -8.89, 22.16], [-7.11, -10.62, 30.81], [-6.24, -7.95, 30.96], [-6.24, -7.95, 28.01], [-7.11, -10.62, 27.98], [-7.1, -10.59, 25.23], [-6.28, -7.91, 25.0], [-6.18, -8.02, 21.91], [-7.02, -10.61, 22.55], [-1.55, -12.4, 30.81], [-9.88, -9.73, 30.96], [-9.88, -9.73, 28.01], [-1.55, -12.4, 27.98], [-1.52, -12.41, 25.1], [-9.89, -9.7, 25.16], [-9.78, -9.61, 22.4], [-1.46, -12.39, 22.0], [-5.19, -14.18, 30.81], [-4.33, -11.51, 30.96], [-4.33, -11.51, 28.01], [-5.19, -14.18, 27.98], [-5.17, -14.21, 25.07], [-4.29, -11.52, 25.24], [-4.27, -11.57, 22.54], [-5.14, -14.15, 21.97]], "relaxed_positions_A": [[-7.66, -9.4, 7.67], [-6.12, -5.7, 7.44], [-7.65, -3.24, 8.23], [-6.13, -10.2, 8.42], [-6.13, -2.0, 8.67], [-7.66, -7.92, 8.88], [-7.66, -0.82, 9.4], [-7.66, -12.56, 9.47], [-6.13, -8.84, 9.98], [-7.66, -5.3, 10.17], [-6.13, -2.77, 10.7], [-7.66, -9.77, 11.09], [-7.66, -1.48, 11.33], [-6.13, -7.44, 11.53], [-6.13, -0.23, 11.97], [-6.13, -11.99, 12.22], [-7.66, -8.36, 12.6], [-6.13, -4.76, 12.81], [-7.66, -2.26, 13.24], [-6.13, -9.3, 13.67], [-6.13, -0.99, 13.9], [-7.66, -6.93, 14.12], [-6.14, -13.97, 14.52], [-7.67, -11.48, 14.84], [-6.12, -7.84, 15.19], [-7.67, -4.27, 15.52], [-6.15, -1.79, 15.81], [-7.65, -8.79, 16.24], [-7.69, -0.54, 16.47], [-6.12, -6.42, 16.76], [-7.7, -13.49, 17.04], [-6.19, -11.03, 17.39], [-7.68, -7.39, 17.79], [-6.12, -3.72, 18.29], [-7.67, -1.25, 18.46], [-6.11, -8.34, 18.69], [-7.66, -14.27, 19.01], [-7.56, -6.06, 19.36], [-6.15, -13.1, 19.6], [-7.68, -10.6, 20.02], [-4.6, -9.4, 7.67], [-3.06, -5.7, 7.44], [-4.59, -3.24, 8.23], [-3.06, -10.2, 8.42], [-3.06, -2.0, 8.67], [-4.6, -7.92, 8.88], [-4.59, -0.82, 9.4], [-4.59, -12.56, 9.47], [-3.07, -8.84, 9.98], [-4.59, -5.3, 10.17], [-3.06, -2.77, 10.7], [-4.6, -9.77, 11.09], [-4.6, -1.48, 11.33], [-3.07, -7.44, 11.53], [-3.06, -0.23, 11.97], [-3.06, -11.99, 12.22], [-4.6, -8.36, 12.6], [-3.06, -4.76, 12.81], [-4.6, -2.26, 13.24], [-3.06, -9.3, 13.67], [-3.06, -0.99, 13.9], [-4.6, -6.93, 14.12], [-3.06, -13.97, 14.53], [-4.61, -11.47, 14.84], [-3.06, -7.84, 15.21], [-4.59, -4.26, 15.54], [-3.07, -1.78, 15.8], [-4.6, -8.79, 16.28], [-4.61, -0.5, 16.42], [-3.05, -6.46, 16.81], [-4.61, -13.47, 17.05], [-3.1, -11.01, 17.39], [-4.56, -7.36, 17.82], [-3.07, -3.72, 18.33], [-4.62, -1.23, 18.32], [-3.1, -8.19, 19.13], [-4.64, -14.28, 18.93], [-4.65, -5.97, 19.38], [-3.18, -13.11, 19.71], [-4.7, -10.49, 19.83], [-1.53, -9.4, 7.67], [-9.19, -5.7, 7.44], [-1.52, -3.24, 8.23], [-9.19, -10.2, 8.42], [-9.19, -2.0, 8.67], [-1.53, -7.92, 8.88], [-1.53, -0.82, 9.4], [-1.53, -12.56, 9.47], [-9.2, -8.84, 9.98], [-1.53, -5.3, 10.17], [-9.19, -2.77, 10.7], [-1.53, -9.77, 11.09], [-1.53, -1.48, 11.33], [-9.2, -7.44, 11.53], [-9.19, -0.23, 11.97], [-9.19, -11.99, 12.22], [-1.53, -8.36, 12.6], [-9.19, -4.76, 12.81], [-1.53, -2.26, 13.24], [-9.19, -9.3, 13.67], [-9.19, -0.99, 13.9], [-1.53, -6.93, 14.12], [-9.2, -13.97, 14.53], [-1.53, -11.48, 14.88], [-9.21, -7.85, 15.21], [-1.54, -4.26, 15.55], [-9.2, -1.79, 15.82], [-1.54, -8.77, 16.32], [-1.54, -0.5, 16.45], [-9.2, -6.47, 16.79], [-1.53, -13.49, 17.12], [-9.17, -10.98, 17.42], [-1.52, -7.39, 17.89], [-9.14, -3.74, 18.33], [-1.57, -1.23, 18.36], [-9.15, -8.3, 18.97], [-0.08, -0.11, 19.15], [-1.42, -5.91, 19.36], [-9.25, -13.1, 19.58], [-1.64, -10.58, 19.79], [-7.27, -1.68, 30.75], [-7.94, -13.26, 30.9], [-7.94, -13.26, 27.94], [-7.27, -1.68, 27.91], [-7.26, -1.69, 25.01], [-7.92, -13.28, 25.14], [-7.83, -13.23, 22.41], [-7.22, -1.64, 21.95], [-1.72, -3.46, 30.75], [-0.85, -0.79, 30.9], [-0.85, -0.79, 27.94], [-1.71, -3.46, 27.91], [-1.73, -3.47, 24.99], [-0.84, -0.8, 24.99], [-0.72, -0.86, 22.16], [-1.74, -3.49, 21.94], [-5.35, -5.24, 30.75], [-4.49, -2.57, 30.9], [-4.49, -2.57, 27.94], [-5.35, -5.24, 27.91], [-5.39, -5.25, 24.99], [-4.5, -2.58, 24.93], [-4.48, -2.59, 22.04], [-5.47, -5.25, 21.8], [-8.99, -7.02, 30.75], [-8.13, -4.35, 30.9], [-8.13, -4.35, 27.94], [-8.99, -7.02, 27.91], [-8.99, -7.0, 25.12], [-8.14, -4.36, 24.96], [-8.23, -4.25, 22.11], [-9.1, -6.95, 21.35], [-3.44, -8.8, 30.75], [-2.57, -6.13, 30.9], [-2.58, -6.13, 27.94], [-3.44, -8.8, 27.91], [-3.45, -8.78, 25.06], [-2.59, -6.13, 25.03], [-2.7, -6.14, 22.22], [-3.35, -8.84, 22.15], [-7.08, -10.58, 30.75], [-6.21, -7.91, 30.9], [-6.22, -7.92, 27.94], [-7.08, -10.59, 27.91], [-7.08, -10.56, 25.19], [-6.25, -7.88, 24.97], [-6.13, -8.0, 21.92], [-6.94, -10.58, 22.53], [-1.52, -12.37, 30.75], [-9.85, -9.69, 30.9], [-9.85, -9.7, 27.94], [-1.52, -12.37, 27.91], [-1.49, -12.38, 25.09], [-9.86, -9.67, 25.12], [-9.75, -9.57, 22.38], [-1.42, -12.36, 22.0], [-5.16, -14.15, 30.75], [-4.3, -11.48, 30.9], [-4.3, -11.48, 27.94], [-5.16, -14.15, 27.91], [-5.13, -14.18, 25.07], [-4.26, -11.49, 25.19], [-4.21, -11.52, 22.53], [-5.07, -14.12, 21.93]], "largest_force_eV_per_A": 0.03}, "notes_on_the_results": {"warnings": ["HoAs has few states at its Fermi level, which its faces, strain or doping can therefore move, and it's calculated without spin–orbit coupling."]}, "run_times": ["structure search with the learned potential PET-MAD and D3 (184 atoms): 327 s on 16 vCPUs (AMD EPYC).", "r²SCAN+rVV10 relaxation of a slab in our DFT code, 5 runs (64 to 184 atoms): 39 to 940 s each on 16 vCPUs (Intel Xeon).", "r²SCAN+rVV10 single point of a slab in our DFT code, 4 runs (120 to 184 atoms): 75 to 844 s each on 60 vCPUs (AMD EPYC, Intel Xeon).", "r²SCAN+rVV10 single point of a slab in our DFT code (64 atoms): 74 s on 16 vCPUs (AMD EPYC)."]}